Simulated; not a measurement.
{"formula": "CaIn2P2", "space_group": "P6_3/mmc", "property": "dielectric response", "method": {"name": "r²SCAN perturbation theory, at 0 K", "program": "dft", "known_error": "In our tests against measurements, in r²SCAN, electronic permittivities of main-group and closed-shell compounds were typically 4% too high (65 crystals), and static ones under 20 were 4% off (85, mostly measured at room temperature)."}, "notes": ["In our tests on crystals that have gaps under 1.5 eV and no Pb or Bi, the electronic permittivity was up to 40% off.", "The indices and the reflectance, at normal incidence, hold well below the gap and above the vibrations, and the polarisability is by Clausius and Mossotti's relation. A single permittivity is a mean over directions, and the single index and the reflectance follow from the mean electronic permittivity. The principal indices are listed lowest first, and the birefringence is their spread.", "Tensors have x along a and y in the plane of a and b, and a Born tensor is that of the atom at its site's listed position, with a row for each direction of the field.", "The listed frequencies are harmonic, at Γ and transverse, with each degenerate set given once. Stability away from Γ wasn't calculated."], "caution": "Some of these results are doubtful; see the notes after them.", "structure": {"cell": {"a": 4.048, "c": 17.479}, "sites": [["Ca", "2a", 0, 0, 0], ["In", "4f", "1/3", "2/3", 0.1701], ["P", "4f", "1/3", "2/3", 0.6027]], "relaxed_in": "r²SCAN", "starting_structure": "a measured one from the Crystallography Open Database"}, "values": {"static_permittivity": 17.1, "electronic_permittivity": 10.1, "ionic_permittivity": 6.96, "refractive_index": 3.18, "principal_refractive_indices": [3.134, 3.134, 3.278], "birefringence": 0.145, "reflectance_below_the_gap": 0.272, "electronic_polarisability_Å3_per_formula_unit": 22.3, "static_permittivity_tensor": [[15.9, 0, 0], [0, 15.9, 0], [0, 0, 19.5]], "electronic_permittivity_tensor": [[9.82, 0, 0], [0, 9.82, 0], [0, 0, 10.7]], "born_charges_e": [{"site": "Ca", "mean": 2.78, "tensor": [[2.32, 0, 0], [0, 2.32, 0], [0, 0, 3.7]]}, {"site": "In", "mean": 2.03, "tensor": [[2.3, 0, 0], [0, 2.3, 0], [0, 0, 1.49]]}, {"site": "P", "mean": -3.42, "tensor": [[-3.46, 0, 0], [0, -3.46, 0], [0, 0, -3.34]]}], "infrared_active_frequencies_cm-1": [136, 206, 224, 259], "permittivity_that_each_adds": [0.13, 0.2, 2.72, 3.9], "other_optical_frequencies_cm-1": [40, 55, 65, 79, 119, 135, 163, 226, 258, 259, 260, 281, 286, 304], "highest_polar_longitudinal_frequency_cm-1": 328}, "ground_state": {"method": "r²SCAN", "program": "dft", "energy_above_hull_meV_per_atom": 0, "magnetic_order": "none"}, "notes_on_the_results": {"notes": ["The k-mesh may be coarse for the vibrations. It wasn't refined further, since a small error in their forces would change the static permittivity by under 4%.", "The least direct gap is only 1.04 eV in r²SCAN, whose gaps are usually too narrow, so the electronic permittivity and the figures that follow from it may be too large. In our tests r²SCAN's ε∞ was 7% above measurement in GaAs, but 29% in Cu₂O, whose band edge has d states.", "Of the 6.96 that the ions add to the mean permittivity, 3.90 comes from the vibration at 259 cm⁻¹ (kinetic energy 80% P and 12% In) and 2.72 from that at 224 cm⁻¹ (78% P and 13% Ca). The lowest vibration that adds 0.1 or more is at 136 cm⁻¹ (80% Ca and 19% In), and adds 0.13. The polar vibrations' mean frequency, weighted by what each adds and taken over inverse squares, is 237 cm⁻¹.", "The lowest optical vibration's kinetic energy is 71% In, 16% P and 13% Ca, and the highest one's 67% P and 26% Ca.", "The structure's symmetry forbids piezoelectricity.", "The remaining notes are on the crystal's structure and ground state.", "At its size, the gap in r²SCAN is typically 20 to 40% too narrow, by our tests, and can be under half the real one."]}, "run_times": {"this_property": ["r²SCAN DFPT Γ-point phonons, permittivity and Born charges with their ground state (10 atoms, 128 k-points, 128-point k-mesh for the density and further k-points of its own for the field's response): 95 s on 16 vCPUs (Intel Xeon)."]}}